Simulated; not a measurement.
{"material": "amorphous Al₀.₈Si₀.₂O₁.₆ on 4H-SiC", "family": "amorphous insulators on GaN and silicon carbide", "design": {"channel": "4H-SiC", "host": "Al", "guest": "Si", "share": 0.2, "nitrogen": 0}, "what": "one periodic stack of amorphous Al₀.₈Si₀.₂O₁.₆ and 4H-SiC(0001), with two interfaces", "formula": "Al36C120H24O84Si129", "method": "Quenched from the melt with the learned potential PET-MAD, and partly relaxed in r²SCAN with the channel's inner planes held. The barriers use this stack's line-up, HSE06 edges for the channel, and dielectric-dependent PBE0 edges for the vibrating glass. The channel is two mirrored halves, whose backs are capped with hydrogen and face each other across a gap.", "check_against_measurements": {"summary": "Barriers for holes were compared with 18 photoemission values from three groups, mostly of simple oxides on GaN. A change of insulator within one group's values was 0.63 eV off, against 1.03 eV for predicting no change, but among the metal oxides alone it was hardly better than predicting no change. Barriers for electrons failed the same check (1.6 eV off, no better than no change), and oxynitrides, the interface's own dipole and the other properties are unchecked.", "properties": {"barrier for holes": {"bar": "missed, with an error in a change of 0.63 eV, where 0.5 was allowed and predicting no change gives 1.03", "least_change_taken_as_resolved": "0.65 eV"}}, "failed": {"barrier for electrons": "an error in a change of 1.63 eV, against a bar of 0.50 and 1.60 for predicting no change"}}, "known_limit": "Against 12 measured cases on GaN and SiC, ten of this method's conduction edges were within about 0.8 eV, as often high as low. MgO's was about 3 eV too low, and that of an oxide of Al and Ti 1.5 eV too high. So a change in the barrier for electrons between insulators was no better than predicting none.", "caveats": ["By our own rule, a cell is partly crystallised if its cations' strongest Bragg peak is over half a perfect crystal's. Glassy ones have 0.15 to 0.4 of it, and some lie between.", "The hybrid's gaps of these glasses can miss those of real films by about 2 eV either way. Silica's is 9.9 eV against a measured 8.9 (Afanas'ev and Stesmans, 2000), and MgO's barriers on GaN are 2.3 eV for holes and 0.1 for electrons, against a measured 1.2 and 2.8 (Supardan and colleagues, 2019)."], "against_photoemission": "This very pair wasn't compared. In the check's Al₂O₃ on 4H-SiC, the insulator's conduction edge over the channel's valence edge is 0.82 eV below one group's measured value, and the barrier for holes is 0.71 eV above one group's measured value. This design may miss by another amount.", "quench_ps": 13.8, "partly_crystallised": false, "strongest_bragg_peak_of_the_cations": 0.199, "barriers_ev": {"electrons": 1.895, "holes": 2.502}, "r2scan_gap_at_one_k_point_ev": 3.052, "largest_force_left_ev_angstrom": 0.078, "structure_from_learned_potential": {"lattice_angstrom": [[9.228, 5.328, 0.0], [-9.228, 5.328, 0.0], [0.0, 0.0, 45.239]], "sites_fractional": [["Si", 0.999, 0.5053, 0.6061], ["Si", 0.167, 0.8369, 0.6037], ["Si", 0.0069, 0.0057, 0.6089], ["Si", 0.1668, 0.3397, 0.6066], ["Si", 0.3331, 0.6707, 0.6038], ["Si", 0.331, 0.1704, 0.6072], ["Si", 0.5031, 0.5084, 0.6065], ["Si", 0.6683, 0.8359, 0.6074], ["Si", 0.4969, 0.0009, 0.6027], ["Si", 0.6611, 0.333, 0.6047], ["Si", 0.8345, 0.6694, 0.6053], ["Si", 0.8329, 0.1676, 0.6071], ["C", 0.1654, 0.6683, 0.5909], ["C", 0.3322, 0.0052, 0.5906], ["C", 0.1667, 0.1718, 0.5927], ["C", 0.3355, 0.5045, 0.5925], ["C", 0.5029, 0.8355, 0.5911], ["C", 0.4975, 0.3377, 0.5925], ["C", 0.6681, 0.6717, 0.592], ["C", 0.836, 0.0017, 0.5939], ["C", 0.6663, 0.1686, 0.5923], ["C", 0.8307, 0.4998, 0.5919], ["C", 0.0005, 0.8371, 0.5925], ["C", 0.998, 0.3365, 0.593], ["Si", 0.1661, 0.6665, 0.5495], ["Si", 0.3328, 0.0012, 0.5495], ["Si", 0.1663, 0.1673, 0.5508], ["Si", 0.3339, 0.5004, 0.5502], ["Si", 0.501, 0.8334, 0.5497], ["Si", 0.4991, 0.3342, 0.5504], ["Si", 0.6667, 0.6678, 0.5503], ["Si", 0.8342, 0.0, 0.5511], ["Si", 0.667, 0.1673, 0.55], ["Si", 0.8329, 0.4997, 0.5501], ["Si", 0.9999, 0.8345, 0.5504], ["Si", 0.9994, 0.3336, 0.5507], ["C", 0.1667, 0.5, 0.5363], ["C", 0.3333, 0.8333, 0.5363], ["C", 0.1667, 1.0, 0.5363], ["C", 0.3333, 0.3333, 0.5363], ["C", 0.5, 0.6667, 0.5363], ["C", 0.5, 0.1667, 0.5363], ["C", 0.6667, 0.5, 0.5363], ["C", 0.8333, 0.8333, 0.5363], ["C", 0.6667, 1.0, 0.5363], ["C", 0.8333, 0.3333, 0.5363], ["C", 0.0, 0.6667, 0.5363], ["C", 0.0, 0.1667, 0.5363], ["Si", 0.1667, 0.5, 0.4944], ["Si", 0.3333, 0.8333, 0.4944], ["Si", 0.1667, 1.0, 0.4944], ["Si", 0.3333, 0.3333, 0.4944], ["Si", 0.5, 0.6667, 0.4944], ["Si", 0.5, 0.1667, 0.4944], ["Si", 0.6667, 0.5, 0.4944], ["Si", 0.8333, 0.8333, 0.4944], ["Si", 0.6667, 1.0, 0.4944], ["Si", 0.8333, 0.3333, 0.4944], ["Si", 0.0, 0.6667, 0.4944], ["Si", 0.0, 0.1667, 0.4944], ["C", 0.1667, 0.6667, 0.4805], ["C", 0.3333, 0.0, 0.4805], ["C", 0.1667, 0.1667, 0.4805], ["C", 0.3333, 0.5, 0.4805], ["C", 0.5, 0.8333, 0.4805], ["C", 0.5, 0.3333, 0.4805], ["C", 0.6667, 0.6667, 0.4805], ["C", 0.8333, 0.0, 0.4805], ["C", 0.6667, 0.1667, 0.4805], ["C", 0.8333, 0.5, 0.4805], ["C", 0.0, 0.8333, 0.4805], ["C", 0.0, 0.3333, 0.4805], ["Si", 0.1667, 0.6667, 0.4388], ["Si", 0.3333, 0.0, 0.4388], ["Si", 0.1667, 0.1667, 0.4388], ["Si", 0.3333, 0.5, 0.4388], ["Si", 0.5, 0.8333, 0.4388], ["Si", 0.5, 0.3333, 0.4388], ["Si", 0.6667, 0.6667, 0.4388], ["Si", 0.8333, 0.0, 0.4388], ["Si", 0.6667, 0.1667, 0.4388], ["Si", 0.8333, 0.5, 0.4388], ["Si", 0.0, 0.8333, 0.4388], ["Si", 0.0, 0.3333, 0.4388], ["C", 1.0, 0.5, 0.425], ["C", 0.1667, 0.8333, 0.425], ["C", 0.0, 0.0, 0.425], ["C", 0.1667, 0.3333, 0.425], ["C", 0.3333, 0.6667, 0.425], ["C", 0.3333, 0.1667, 0.425], ["C", 0.5, 0.5, 0.425], ["C", 0.6667, 0.8333, 0.425], ["C", 0.5, 1.0, 0.425], ["C", 0.6667, 0.3333, 0.425], ["C", 0.8333, 0.6667, 0.425], ["C", 0.8333, 0.1667, 0.425], ["Si", 1.0, 0.5, 0.3831], ["Si", 0.1667, 0.8333, 0.3831], ["Si", 0.0, 0.0, 0.3831], ["Si", 0.1667, 0.3333, 0.3831], ["Si", 0.3333, 0.6667, 0.3831], ["Si", 0.3333, 0.1667, 0.3831], ["Si", 0.5, 0.5, 0.3831], ["Si", 0.6667, 0.8333, 0.3831], ["Si", 0.5, 1.0, 0.3831], ["Si", 0.6667, 0.3333, 0.3831], ["Si", 0.8333, 0.6667, 0.3831], ["Si", 0.8333, 0.1667, 0.3831], ["C", 0.1667, 0.6667, 0.3692], ["C", 0.3333, 0.0, 0.3692], ["C", 0.1667, 0.1667, 0.3692], ["C", 0.3333, 0.5, 0.3692], ["C", 0.5, 0.8333, 0.3692], ["C", 0.5, 0.3333, 0.3692], ["C", 0.6667, 0.6667, 0.3692], ["C", 0.8333, 0.0, 0.3692], ["C", 0.6667, 0.1667, 0.3692], ["C", 0.8333, 0.5, 0.3692], ["C", 0.0, 0.8333, 0.3692], ["C", 0.0, 0.3333, 0.3692], ["H", 0.1667, 0.6667, 0.3455], ["H", 0.3333, 0.0, 0.3455], ["H", 0.1667, 0.1667, 0.3455], ["H", 0.3333, 0.5, 0.3455], ["H", 0.5, 0.8333, 0.3455], ["H", 0.5, 0.3333, 0.3455], ["H", 0.6667, 0.6667, 0.3455], ["H", 0.8333, 0.0, 0.3455], ["H", 0.6667, 0.1667, 0.3455], ["H", 0.8333, 0.5, 0.3455], ["H", 0.0, 0.8333, 0.3455], ["H", 0.0, 0.3333, 0.3455], ["Si", 0.9994, 0.4975, 0.9994], ["Si", 0.1601, 0.8324, 0.9966], ["Si", 0.9911, 0.9976, 0.0003], ["Si", 0.1661, 0.3345, 0.0016], ["Si", 0.3414, 0.6716, 0.9984], ["Si", 0.3301, 0.1684, 0.9997], ["Si", 0.4981, 0.4984, 0.0018], ["Si", 0.6661, 0.8363, 0.0023], ["Si", 0.498, 0.9965, 0.9976], ["Si", 0.6675, 0.337, 0.9992], ["Si", 0.8291, 0.6664, 0.0009], ["Si", 0.8341, 0.1656, 0.0008], ["C", 0.1677, 0.6685, 0.0111], ["C", 0.3296, 0.9991, 0.0109], ["C", 0.1627, 0.1645, 0.0138], ["C", 0.3332, 0.5014, 0.0144], ["C", 0.5005, 0.8362, 0.015], ["C", 0.4994, 0.3318, 0.0141], ["C", 0.6633, 0.6661, 0.0142], ["C", 0.8313, 0.0006, 0.0159], ["C", 0.6653, 0.1678, 0.0121], ["C", 0.8335, 0.501, 0.0139], ["C", 0.9977, 0.833, 0.0132], ["C", 0.9995, 0.3331, 0.0142], ["Si", 0.1671, 0.6676, 0.0544], ["Si", 0.3323, 0.9993, 0.0545], ["Si", 0.1658, 0.1659, 0.0557], ["Si", 0.3335, 0.5008, 0.0559], ["Si", 0.4999, 0.8341, 0.0559], ["Si", 0.5, 0.3326, 0.0559], ["Si", 0.6658, 0.6664, 0.0561], ["Si", 0.8331, 0.0004, 0.0566], ["Si", 0.6661, 0.1666, 0.0549], ["Si", 0.8335, 0.5, 0.0556], ["Si", 0.0002, 0.8333, 0.0554], ["Si", 0.9999, 0.3333, 0.0559], ["C", 0.1667, 0.5, 0.0695], ["C", 0.3333, 0.8333, 0.0695], ["C", 0.1667, 1.0, 0.0695], ["C", 0.3333, 0.3333, 0.0695], ["C", 0.5, 0.6667, 0.0695], ["C", 0.5, 0.1667, 0.0695], ["C", 0.6667, 0.5, 0.0695], ["C", 0.8333, 0.8333, 0.0695], ["C", 0.6667, 1.0, 0.0695], ["C", 0.8333, 0.3333, 0.0695], ["C", 0.0, 0.6667, 0.0695], ["C", 0.0, 0.1667, 0.0695], ["Si", 0.1667, 0.5, 0.1113], ["Si", 0.3333, 0.8333, 0.1113], ["Si", 0.1667, 1.0, 0.1113], ["Si", 0.3333, 0.3333, 0.1113], ["Si", 0.5, 0.6667, 0.1113], ["Si", 0.5, 0.1667, 0.1113], ["Si", 0.6667, 0.5, 0.1113], ["Si", 0.8333, 0.8333, 0.1113], ["Si", 0.6667, 1.0, 0.1113], ["Si", 0.8333, 0.3333, 0.1113], ["Si", 0.0, 0.6667, 0.1113], ["Si", 0.0, 0.1667, 0.1113], ["C", 0.1667, 0.6667, 0.1253], ["C", 0.3333, 0.0, 0.1253], ["C", 0.1667, 0.1667, 0.1253], ["C", 0.3333, 0.5, 0.1253], ["C", 0.5, 0.8333, 0.1253], ["C", 0.5, 0.3333, 0.1253], ["C", 0.6667, 0.6667, 0.1253], ["C", 0.8333, 0.0, 0.1253], ["C", 0.6667, 0.1667, 0.1253], ["C", 0.8333, 0.5, 0.1253], ["C", 0.0, 0.8333, 0.1253], ["C", 0.0, 0.3333, 0.1253], ["Si", 0.1667, 0.6667, 0.167], ["Si", 0.3333, 0.0, 0.167], ["Si", 0.1667, 0.1667, 0.167], ["Si", 0.3333, 0.5, 0.167], ["Si", 0.5, 0.8333, 0.167], ["Si", 0.5, 0.3333, 0.167], ["Si", 0.6667, 0.6667, 0.167], ["Si", 0.8333, 0.0, 0.167], ["Si", 0.6667, 0.1667, 0.167], ["Si", 0.8333, 0.5, 0.167], ["Si", 0.0, 0.8333, 0.167], ["Si", 0.0, 0.3333, 0.167], ["C", 1.0, 0.5, 0.1808], ["C", 0.1667, 0.8333, 0.1808], ["C", 0.0, 0.0, 0.1808], ["C", 0.1667, 0.3333, 0.1808], ["C", 0.3333, 0.6667, 0.1808], ["C", 0.3333, 0.1667, 0.1808], ["C", 0.5, 0.5, 0.1808], ["C", 0.6667, 0.8333, 0.1808], ["C", 0.5, 1.0, 0.1808], ["C", 0.6667, 0.3333, 0.1808], ["C", 0.8333, 0.6667, 0.1808], ["C", 0.8333, 0.1667, 0.1808], ["Si", 1.0, 0.5, 0.2226], ["Si", 0.1667, 0.8333, 0.2226], ["Si", 0.0, 0.0, 0.2226], ["Si", 0.1667, 0.3333, 0.2226], ["Si", 0.3333, 0.6667, 0.2226], ["Si", 0.3333, 0.1667, 0.2226], ["Si", 0.5, 0.5, 0.2226], ["Si", 0.6667, 0.8333, 0.2226], ["Si", 0.5, 1.0, 0.2226], ["Si", 0.6667, 0.3333, 0.2226], ["Si", 0.8333, 0.6667, 0.2226], ["Si", 0.8333, 0.1667, 0.2226], ["C", 0.1667, 0.6667, 0.2366], ["C", 0.3333, 0.0, 0.2366], ["C", 0.1667, 0.1667, 0.2366], ["C", 0.3333, 0.5, 0.2366], ["C", 0.5, 0.8333, 0.2366], ["C", 0.5, 0.3333, 0.2366], ["C", 0.6667, 0.6667, 0.2366], ["C", 0.8333, 0.0, 0.2366], ["C", 0.6667, 0.1667, 0.2366], ["C", 0.8333, 0.5, 0.2366], ["C", 0.0, 0.8333, 0.2366], ["C", 0.0, 0.3333, 0.2366], ["H", 0.1667, 0.6667, 0.2602], ["H", 0.3333, 0.0, 0.2602], ["H", 0.1667, 0.1667, 0.2602], ["H", 0.3333, 0.5, 0.2602], ["H", 0.5, 0.8333, 0.2602], ["H", 0.5, 0.3333, 0.2602], ["H", 0.6667, 0.6667, 0.2602], ["H", 0.8333, 0.0, 0.2602], ["H", 0.6667, 0.1667, 0.2602], ["H", 0.8333, 0.5, 0.2602], ["H", 0.0, 0.8333, 0.2602], ["H", 0.0, 0.3333, 0.2602], ["O", 0.9888, 0.1332, 0.7482], ["O", 0.052, 0.4502, 0.6924], ["Al", 0.542, 0.0559, 0.781], ["O", 0.4359, 0.4652, 0.8672], ["Al", 0.0949, 0.4289, 0.8631], ["Al", 0.8932, 0.178, 0.7821], ["O", 0.4808, 0.649, 0.7511], ["O", 0.5955, 0.7564, 0.8033], ["O", 0.8498, 0.0304, 0.6983], ["O", 0.8186, 0.1556, 0.643], ["Al", 0.0306, 0.7856, 0.7892], ["Al", 0.7945, 0.3661, 0.7673], ["O", 0.4329, 0.8564, 0.7757], ["Al", 0.6811, 0.5261, 0.7908], ["Si", 0.8778, 0.9768, 0.7292], ["O", 0.6878, 0.9785, 0.9236], ["Al", 0.3459, 0.3788, 0.8323], ["Si", 0.8253, 0.0059, 0.947], ["O", 0.7513, 0.8984, 0.7532], ["Al", 0.6638, 0.4968, 0.9351], ["Si", 0.6406, 0.2589, 0.8892], ["Si", 0.981, 0.5429, 0.6771], ["Al", 0.1835, 0.1005, 0.6691], ["O", 0.8309, 0.717, 0.7901], ["O", 0.4877, 0.4714, 0.9648], ["Si", 0.4609, 0.7149, 0.782], ["O", 0.1147, 0.9214, 0.8138], ["O", 0.0291, 0.013, 0.6447], ["O", 0.1961, 0.416, 0.8329], ["Al", 0.7716, 0.8515, 0.7892], ["Al", 0.1858, 0.3993, 0.6787], ["O", 0.9569, 0.9863, 0.9647], ["O", 0.6358, 0.6192, 0.9163], ["Si", 0.3275, 0.3413, 0.9515], ["O", 0.3263, 0.1671, 0.6431], ["O", 0.1316, 0.8309, 0.9592], ["O", 0.3336, 0.6934, 0.6402], ["Al", 0.1634, 0.0821, 0.8301], ["O", 0.9324, 0.0679, 0.9156], ["O", 0.2354, 0.2236, 0.8026], ["O", 0.1972, 0.5682, 0.8872], ["Al", 0.3762, 0.2793, 0.8885], ["O", 0.0028, 0.5249, 0.6422], ["Al", 0.6517, 0.247, 0.6756], ["O", 0.8154, 0.6644, 0.9648], ["O", 0.7285, 0.1736, 0.7672], ["O", 0.9601, 0.2525, 0.8736], ["O", 0.3222, 0.2442, 0.7425], ["O", 0.5656, 0.8216, 0.6971], ["O", 0.9966, 0.3846, 0.7741], ["O", 0.1447, 0.8469, 0.7538], ["O", 0.4912, 0.9755, 0.9623], ["O", 0.7263, 0.0176, 0.8627], ["O", 0.3616, 0.5472, 0.6901], ["Al", 0.3366, 0.5784, 0.7277], ["Al", 0.7013, 0.4614, 0.7179], ["Al", 0.1206, 0.5105, 0.8065], ["O", 0.4742, 0.9807, 0.6386], ["Si", 0.3301, 0.8378, 0.6517], ["O", 0.8474, 0.5383, 0.9224], ["Al", 0.5447, 0.6602, 0.6764], ["O", 0.4952, 0.4298, 0.803], ["Al", 0.162, 0.2329, 0.7309], ["O", 0.5585, 0.0628, 0.8185], ["O", 0.5283, 0.5301, 0.6434], ["O", 0.0134, 0.4989, 0.8386], ["O", 0.3133, 0.2107, 0.8525], ["O", 0.9569, 0.8863, 0.7226], ["Al", 0.8921, 0.1088, 0.8422], ["O", 0.3449, 0.8481, 0.6865], ["O", 0.1878, 0.3407, 0.9654], ["Al", 0.5173, 0.8405, 0.9424], ["O", 0.4519, 0.1508, 0.7695], ["O", 0.164, 0.2298, 0.6914], ["O", 0.2868, 0.8362, 0.9097], ["O", 0.8438, 0.155, 0.9646], ["Al", 0.7462, 0.0052, 0.6677], ["O", 0.6805, 0.359, 0.9623], ["Al", 0.4756, 0.5715, 0.8995], ["O", 0.5595, 0.2742, 0.7056], ["Al", 0.0517, 0.4669, 0.7354], ["O", 0.6399, 0.331, 0.6418], ["O", 0.0943, 0.6603, 0.7913], ["O", 0.774, 0.4318, 0.8019], ["Si", 0.5038, 0.9324, 0.7024], ["O", 0.658, 0.4482, 0.7554], ["O", 0.1841, 0.4044, 0.7335], ["Al", 0.213, 0.9348, 0.9226], ["O", 0.531, 0.0944, 0.8813], ["O", 0.7672, 0.2569, 0.9118], ["O", 0.6796, 0.8563, 0.9659], ["O", 0.3401, 0.3824, 0.9171], ["O", 0.6496, 0.5735, 0.6934], ["O", 0.6648, 0.8359, 0.6452], ["Al", 0.8056, 0.1157, 0.8964], ["O", 0.3984, 0.8123, 0.8583], ["Al", 0.2407, 0.7566, 0.7662], ["Al", 0.0965, 0.8522, 0.7159], ["O", 0.0217, 0.8537, 0.9109], ["O", 0.1732, 0.3615, 0.6417], ["O", 0.1868, 0.8378, 0.64], ["O", 0.4512, 0.7221, 0.9084], ["Si", 0.3236, 0.7355, 0.8889], ["O", 0.8817, 0.025, 0.8048], ["O", 0.2155, 0.6461, 0.7354], ["O", 0.8713, 0.2351, 0.819], ["O", 0.3257, 0.1925, 0.9631], ["Al", 0.8402, 0.3871, 0.9406], ["O", 0.4696, 0.0034, 0.7299], ["O", 0.6314, 0.0761, 0.6838], ["O", 0.8759, 0.4568, 0.7342], ["O", 0.0209, 0.0494, 0.857], ["O", 0.5523, 0.3269, 0.9071], ["O", 0.0355, 0.695, 0.693], ["Al", 0.951, 0.7155, 0.9375], ["O", 0.9878, 0.4767, 0.9638], ["O", 0.3786, 0.6865, 0.9638], ["O", 0.8277, 0.6556, 0.6409], ["O", 0.7227, 0.3555, 0.8614], ["O", 0.2355, 0.0989, 0.9057], ["O", 0.2376, 0.0264, 0.7012], ["Al", 0.8304, 0.3678, 0.8324], ["Al", 0.6835, 0.5148, 0.6588], ["Al", 0.5454, 0.988, 0.8525], ["O", 0.7978, 0.4451, 0.6821], ["Al", 0.0443, 0.0196, 0.8951], ["O", 0.2963, 0.6043, 0.7914], ["Al", 0.4037, 0.135, 0.7283], ["Al", 0.3862, 0.2678, 0.78]]}, "structure_after_r2scan": {"lattice_angstrom": [[9.228, 5.328, 0.0], [-9.228, 5.328, 0.0], [0.0, 0.0, 45.239]], "sites_fractional": [["Si", 0.0012, 0.5035, 0.6059], ["Si", 0.1682, 0.835, 0.6042], ["Si", 0.007, 0.0037, 0.6085], ["Si", 0.1678, 0.3367, 0.6066], ["Si", 0.3344, 0.6692, 0.6037], ["Si", 0.3315, 0.1679, 0.6071], ["Si", 0.5052, 0.5074, 0.6071], ["Si", 0.6709, 0.8377, 0.6068], ["Si", 0.4969, 0.9991, 0.6029], ["Si", 0.6619, 0.3302, 0.6045], ["Si", 0.8347, 0.6667, 0.6059], ["Si", 0.8338, 0.169, 0.6068], ["C", 0.1663, 0.6673, 0.5909], ["C", 0.3326, 0.0034, 0.5906], ["C", 0.1675, 0.1699, 0.5924], ["C", 0.3366, 0.5027, 0.5928], ["C", 0.5034, 0.8348, 0.591], ["C", 0.4986, 0.3366, 0.5928], ["C", 0.6694, 0.671, 0.5923], ["C", 0.8382, 0.0038, 0.5936], ["C", 0.6663, 0.1666, 0.592], ["C", 0.832, 0.498, 0.592], ["C", 0.0009, 0.8347, 0.5929], ["C", 0.9998, 0.3356, 0.5929], ["Si", 0.1662, 0.6664, 0.5496], ["Si", 0.3327, 0.0008, 0.5496], ["Si", 0.1664, 0.1669, 0.5507], ["Si", 0.3344, 0.5002, 0.5504], ["Si", 0.501, 0.8333, 0.5497], ["Si", 0.4991, 0.3341, 0.5505], ["Si", 0.6669, 0.6676, 0.5505], ["Si", 0.8348, 0.0008, 0.551], ["Si", 0.6669, 0.1667, 0.5499], ["Si", 0.8331, 0.4994, 0.5502], ["Si", 0.0, 0.8339, 0.5506], ["Si", 0.9996, 0.3333, 0.5506], ["C", 0.1667, 0.5, 0.5363], ["C", 0.3333, 0.8333, 0.5363], ["C", 0.1667, 1.0, 0.5363], ["C", 0.3333, 0.3333, 0.5363], ["C", 0.5, 0.6667, 0.5363], ["C", 0.5, 0.1667, 0.5363], ["C", 0.6667, 0.5, 0.5363], ["C", 0.8333, 0.8333, 0.5363], ["C", 0.6667, 1.0, 0.5363], ["C", 0.8333, 0.3333, 0.5363], ["C", 0.0, 0.6667, 0.5363], ["C", 0.0, 0.1667, 0.5363], ["Si", 0.1667, 0.5, 0.4944], ["Si", 0.3333, 0.8333, 0.4944], ["Si", 0.1667, 1.0, 0.4944], ["Si", 0.3333, 0.3333, 0.4944], ["Si", 0.5, 0.6667, 0.4944], ["Si", 0.5, 0.1667, 0.4944], ["Si", 0.6667, 0.5, 0.4944], ["Si", 0.8333, 0.8333, 0.4944], ["Si", 0.6667, 1.0, 0.4944], ["Si", 0.8333, 0.3333, 0.4944], ["Si", 0.0, 0.6667, 0.4944], ["Si", 0.0, 0.1667, 0.4944], ["C", 0.1667, 0.6667, 0.4805], ["C", 0.3333, 0.0, 0.4805], ["C", 0.1667, 0.1667, 0.4805], ["C", 0.3333, 0.5, 0.4805], ["C", 0.5, 0.8333, 0.4805], ["C", 0.5, 0.3333, 0.4805], ["C", 0.6667, 0.6667, 0.4805], ["C", 0.8333, 0.0, 0.4805], ["C", 0.6667, 0.1667, 0.4805], ["C", 0.8333, 0.5, 0.4805], ["C", 0.0, 0.8333, 0.4805], ["C", 0.0, 0.3333, 0.4805], ["Si", 0.1667, 0.6667, 0.4388], ["Si", 0.3333, 0.0, 0.4388], ["Si", 0.1667, 0.1667, 0.4388], ["Si", 0.3333, 0.5, 0.4388], ["Si", 0.5, 0.8333, 0.4388], ["Si", 0.5, 0.3333, 0.4388], ["Si", 0.6667, 0.6667, 0.4388], ["Si", 0.8333, 0.0, 0.4388], ["Si", 0.6667, 0.1667, 0.4388], ["Si", 0.8333, 0.5, 0.4388], ["Si", 0.0, 0.8333, 0.4388], ["Si", 0.0, 0.3333, 0.4388], ["C", 1.0, 0.5, 0.425], ["C", 0.1667, 0.8333, 0.425], ["C", 0.0, 0.0, 0.425], ["C", 0.1667, 0.3333, 0.425], ["C", 0.3333, 0.6667, 0.425], ["C", 0.3333, 0.1667, 0.425], ["C", 0.5, 0.5, 0.425], ["C", 0.6667, 0.8333, 0.425], ["C", 0.5, 1.0, 0.425], ["C", 0.6667, 0.3333, 0.425], ["C", 0.8333, 0.6667, 0.425], ["C", 0.8333, 0.1667, 0.425], ["Si", 1.0, 0.5, 0.3831], ["Si", 0.1667, 0.8333, 0.3831], ["Si", 0.0, 0.0, 0.3831], ["Si", 0.1667, 0.3333, 0.3831], ["Si", 0.3333, 0.6667, 0.3831], ["Si", 0.3333, 0.1667, 0.3831], ["Si", 0.5, 0.5, 0.3831], ["Si", 0.6667, 0.8333, 0.3831], ["Si", 0.5, 1.0, 0.3831], ["Si", 0.6667, 0.3333, 0.3831], ["Si", 0.8333, 0.6667, 0.3831], ["Si", 0.8333, 0.1667, 0.3831], ["C", 0.1667, 0.6667, 0.3692], ["C", 0.3333, 0.0, 0.3692], ["C", 0.1667, 0.1667, 0.3692], ["C", 0.3333, 0.5, 0.3692], ["C", 0.5, 0.8333, 0.3692], ["C", 0.5, 0.3333, 0.3692], ["C", 0.6667, 0.6667, 0.3692], ["C", 0.8333, 0.0, 0.3692], ["C", 0.6667, 0.1667, 0.3692], ["C", 0.8333, 0.5, 0.3692], ["C", 0.0, 0.8333, 0.3692], ["C", 0.0, 0.3333, 0.3692], ["H", 0.1667, 0.6667, 0.3455], ["H", 0.3333, 0.0, 0.3455], ["H", 0.1667, 0.1667, 0.3455], ["H", 0.3333, 0.5, 0.3455], ["H", 0.5, 0.8333, 0.3455], ["H", 0.5, 0.3333, 0.3455], ["H", 0.6667, 0.6667, 0.3455], ["H", 0.8333, 0.0, 0.3455], ["H", 0.6667, 0.1667, 0.3455], ["H", 0.8333, 0.5, 0.3455], ["H", 0.0, 0.8333, 0.3455], ["H", 0.0, 0.3333, 0.3455], ["Si", 0.9993, 0.4945, 0.9996], ["Si", 0.1606, 0.8289, 0.9969], ["Si", 0.9916, 0.9949, 0.0006], ["Si", 0.1664, 0.332, 0.0013], ["Si", 0.3407, 0.6682, 0.9985], ["Si", 0.3302, 0.1654, 0.9999], ["Si", 0.4977, 0.4957, 0.0015], ["Si", 0.6659, 0.8329, 0.0025], ["Si", 0.4976, 0.9932, 0.9974], ["Si", 0.6676, 0.3336, 0.9993], ["Si", 0.8297, 0.6634, 0.0006], ["Si", 0.834, 0.1624, 0.0006], ["C", 0.1675, 0.6655, 0.0113], ["C", 0.33, 0.9967, 0.011], ["C", 0.1627, 0.1621, 0.0139], ["C", 0.333, 0.4989, 0.0144], ["C", 0.5003, 0.8334, 0.015], ["C", 0.4999, 0.3296, 0.0141], ["C", 0.6638, 0.6634, 0.014], ["C", 0.8312, 0.9981, 0.016], ["C", 0.6653, 0.1647, 0.0119], ["C", 0.8334, 0.4984, 0.0139], ["C", 0.9981, 0.8305, 0.0132], ["C", 0.9996, 0.3302, 0.0141], ["Si", 0.167, 0.6669, 0.0544], ["Si", 0.3324, 0.9989, 0.0545], ["Si", 0.1656, 0.1654, 0.0556], ["Si", 0.3334, 0.5004, 0.0558], ["Si", 0.4999, 0.8336, 0.0558], ["Si", 0.5002, 0.3323, 0.0557], ["Si", 0.6657, 0.6658, 0.0559], ["Si", 0.833, 0.0001, 0.0565], ["Si", 0.6661, 0.166, 0.0548], ["Si", 0.8334, 0.4996, 0.0555], ["Si", 0.0002, 0.8328, 0.0553], ["Si", 1.0, 0.3327, 0.0558], ["C", 0.1667, 0.5, 0.0695], ["C", 0.3333, 0.8333, 0.0695], ["C", 0.1667, 1.0, 0.0695], ["C", 0.3333, 0.3333, 0.0695], ["C", 0.5, 0.6667, 0.0695], ["C", 0.5, 0.1667, 0.0695], ["C", 0.6667, 0.5, 0.0695], ["C", 0.8333, 0.8333, 0.0695], ["C", 0.6667, 1.0, 0.0695], ["C", 0.8333, 0.3333, 0.0695], ["C", 0.0, 0.6667, 0.0695], ["C", 0.0, 0.1667, 0.0695], ["Si", 0.1667, 0.5, 0.1113], ["Si", 0.3333, 0.8333, 0.1113], ["Si", 0.1667, 1.0, 0.1113], ["Si", 0.3333, 0.3333, 0.1113], ["Si", 0.5, 0.6667, 0.1113], ["Si", 0.5, 0.1667, 0.1113], ["Si", 0.6667, 0.5, 0.1113], ["Si", 0.8333, 0.8333, 0.1113], ["Si", 0.6667, 1.0, 0.1113], ["Si", 0.8333, 0.3333, 0.1113], ["Si", 0.0, 0.6667, 0.1113], ["Si", 0.0, 0.1667, 0.1113], ["C", 0.1667, 0.6667, 0.1253], ["C", 0.3333, 0.0, 0.1253], ["C", 0.1667, 0.1667, 0.1253], ["C", 0.3333, 0.5, 0.1253], ["C", 0.5, 0.8333, 0.1253], ["C", 0.5, 0.3333, 0.1253], ["C", 0.6667, 0.6667, 0.1253], ["C", 0.8333, 0.0, 0.1253], ["C", 0.6667, 0.1667, 0.1253], ["C", 0.8333, 0.5, 0.1253], ["C", 0.0, 0.8333, 0.1253], ["C", 0.0, 0.3333, 0.1253], ["Si", 0.1667, 0.6667, 0.167], ["Si", 0.3333, 0.0, 0.167], ["Si", 0.1667, 0.1667, 0.167], ["Si", 0.3333, 0.5, 0.167], ["Si", 0.5, 0.8333, 0.167], ["Si", 0.5, 0.3333, 0.167], ["Si", 0.6667, 0.6667, 0.167], ["Si", 0.8333, 0.0, 0.167], ["Si", 0.6667, 0.1667, 0.167], ["Si", 0.8333, 0.5, 0.167], ["Si", 0.0, 0.8333, 0.167], ["Si", 0.0, 0.3333, 0.167], ["C", 1.0, 0.5, 0.1808], ["C", 0.1667, 0.8333, 0.1808], ["C", 0.0, 0.0, 0.1808], ["C", 0.1667, 0.3333, 0.1808], ["C", 0.3333, 0.6667, 0.1808], ["C", 0.3333, 0.1667, 0.1808], ["C", 0.5, 0.5, 0.1808], ["C", 0.6667, 0.8333, 0.1808], ["C", 0.5, 1.0, 0.1808], ["C", 0.6667, 0.3333, 0.1808], ["C", 0.8333, 0.6667, 0.1808], ["C", 0.8333, 0.1667, 0.1808], ["Si", 1.0, 0.5, 0.2226], ["Si", 0.1667, 0.8333, 0.2226], ["Si", 0.0, 0.0, 0.2226], ["Si", 0.1667, 0.3333, 0.2226], ["Si", 0.3333, 0.6667, 0.2226], ["Si", 0.3333, 0.1667, 0.2226], ["Si", 0.5, 0.5, 0.2226], ["Si", 0.6667, 0.8333, 0.2226], ["Si", 0.5, 1.0, 0.2226], ["Si", 0.6667, 0.3333, 0.2226], ["Si", 0.8333, 0.6667, 0.2226], ["Si", 0.8333, 0.1667, 0.2226], ["C", 0.1667, 0.6667, 0.2366], ["C", 0.3333, 0.0, 0.2366], ["C", 0.1667, 0.1667, 0.2366], ["C", 0.3333, 0.5, 0.2366], ["C", 0.5, 0.8333, 0.2366], ["C", 0.5, 0.3333, 0.2366], ["C", 0.6667, 0.6667, 0.2366], ["C", 0.8333, 0.0, 0.2366], ["C", 0.6667, 0.1667, 0.2366], ["C", 0.8333, 0.5, 0.2366], ["C", 0.0, 0.8333, 0.2366], ["C", 0.0, 0.3333, 0.2366], ["H", 0.1667, 0.6667, 0.2602], ["H", 0.3333, 0.0, 0.2602], ["H", 0.1667, 0.1667, 0.2602], ["H", 0.3333, 0.5, 0.2602], ["H", 0.5, 0.8333, 0.2602], ["H", 0.5, 0.3333, 0.2602], ["H", 0.6667, 0.6667, 0.2602], ["H", 0.8333, 0.0, 0.2602], ["H", 0.6667, 0.1667, 0.2602], ["H", 0.8333, 0.5, 0.2602], ["H", 0.0, 0.8333, 0.2602], ["H", 0.0, 0.3333, 0.2602], ["O", 0.9917, 0.1101, 0.7483], ["O", 0.0553, 0.4307, 0.6923], ["Al", 0.5455, 0.0299, 0.7796], ["O", 0.4366, 0.446, 0.8668], ["Al", 0.0991, 0.4082, 0.8632], ["Al", 0.8964, 0.1566, 0.7823], ["O", 0.4829, 0.6194, 0.7519], ["O", 0.6017, 0.7346, 0.8033], ["O", 0.8496, 0.0132, 0.6984], ["O", 0.8168, 0.1635, 0.6434], ["Al", 0.0346, 0.762, 0.7897], ["Al", 0.7961, 0.3418, 0.7672], ["O", 0.4345, 0.8282, 0.7754], ["Al", 0.6847, 0.5018, 0.7903], ["Si", 0.8804, 0.9568, 0.7288], ["O", 0.6867, 0.9689, 0.9235], ["Al", 0.3486, 0.3556, 0.8319], ["Si", 0.8245, 0.998, 0.9472], ["O", 0.7556, 0.8731, 0.7527], ["Al", 0.6661, 0.4811, 0.9339], ["Si", 0.6438, 0.2437, 0.8886], ["Si", 0.9864, 0.5254, 0.6772], ["Al", 0.1828, 0.0818, 0.6688], ["O", 0.835, 0.6929, 0.7895], ["O", 0.4855, 0.4674, 0.9647], ["Si", 0.4639, 0.6881, 0.7826], ["O", 0.1152, 0.8978, 0.8144], ["O", 0.0254, 0.0077, 0.6446], ["O", 0.1951, 0.3863, 0.8333], ["Al", 0.7768, 0.8289, 0.7889], ["Al", 0.1841, 0.3759, 0.679], ["O", 0.9563, 0.9816, 0.9651], ["O", 0.6371, 0.6016, 0.915], ["Si", 0.3278, 0.3357, 0.9515], ["O", 0.3242, 0.1602, 0.6429], ["O", 0.1333, 0.822, 0.9593], ["O", 0.3357, 0.6908, 0.6399], ["Al", 0.1662, 0.0601, 0.8304], ["O", 0.9304, 0.0512, 0.9155], ["O", 0.24, 0.1988, 0.8024], ["O", 0.2016, 0.5497, 0.887], ["Al", 0.3767, 0.2626, 0.8885], ["O", 0.0083, 0.5173, 0.6421], ["Al", 0.6617, 0.224, 0.6732], ["O", 0.818, 0.657, 0.9644], ["O", 0.7329, 0.1502, 0.7668], ["O", 0.9602, 0.2335, 0.8736], ["O", 0.3273, 0.2215, 0.7419], ["O", 0.5588, 0.7861, 0.699], ["O", 0.0003, 0.3627, 0.7744], ["O", 0.1462, 0.8262, 0.7535], ["O", 0.4897, 0.9696, 0.962], ["O", 0.7282, 0.9968, 0.8625], ["O", 0.3586, 0.5166, 0.6913], ["Al", 0.3376, 0.5527, 0.7288], ["Al", 0.7058, 0.4318, 0.7175], ["Al", 0.1259, 0.4878, 0.8064], ["O", 0.4743, 0.9811, 0.639], ["Si", 0.3335, 0.8342, 0.652], ["O", 0.8493, 0.524, 0.9221], ["Al", 0.5411, 0.6267, 0.6803], ["O", 0.4992, 0.4048, 0.8026], ["Al", 0.1654, 0.2096, 0.731], ["O", 0.5607, 0.0352, 0.8172], ["O", 0.5337, 0.5249, 0.6443], ["O", 0.0195, 0.4784, 0.8383], ["O", 0.3166, 0.1894, 0.8527], ["O", 0.9624, 0.8705, 0.7206], ["Al", 0.8943, 0.0876, 0.8421], ["O", 0.3518, 0.8349, 0.6866], ["O", 0.1885, 0.337, 0.9651], ["Al", 0.5155, 0.8327, 0.9424], ["O", 0.4548, 0.1258, 0.7689], ["O", 0.1618, 0.2072, 0.6916], ["O", 0.2874, 0.8188, 0.9098], ["O", 0.8437, 0.1508, 0.9642], ["Al", 0.7653, 0.0052, 0.6659], ["O", 0.6807, 0.3503, 0.9621], ["Al", 0.477, 0.5562, 0.8986], ["O", 0.5677, 0.2478, 0.7043], ["Al", 0.0543, 0.443, 0.7358], ["O", 0.6415, 0.3209, 0.6416], ["O", 0.1039, 0.6411, 0.7913], ["O", 0.7796, 0.4104, 0.8017], ["Si", 0.5109, 0.908, 0.7025], ["O", 0.6623, 0.42, 0.7551], ["O", 0.1845, 0.3795, 0.7341], ["Al", 0.2144, 0.919, 0.9227], ["O", 0.5379, 0.0788, 0.8803], ["O", 0.7698, 0.2443, 0.9116], ["O", 0.679, 0.8509, 0.966], ["O", 0.3414, 0.3687, 0.9167], ["O", 0.6496, 0.5455, 0.6945], ["O", 0.6774, 0.847, 0.6434], ["Al", 0.8052, 0.0999, 0.8958], ["O", 0.4004, 0.7949, 0.8585], ["Al", 0.2448, 0.7388, 0.7654], ["Al", 0.1014, 0.8349, 0.7155], ["O", 0.0236, 0.8375, 0.9108], ["O", 0.1718, 0.35, 0.6418], ["O", 0.1899, 0.8359, 0.6406], ["O", 0.4542, 0.7075, 0.9086], ["Si", 0.3257, 0.7183, 0.889], ["O", 0.8844, 0.0032, 0.8046], ["O", 0.2185, 0.6222, 0.7359], ["O", 0.8729, 0.2133, 0.8191], ["O", 0.326, 0.1883, 0.9634], ["Al", 0.8414, 0.3723, 0.9409], ["O", 0.478, 0.9801, 0.7304], ["O", 0.6361, 0.0504, 0.6836], ["O", 0.8792, 0.4309, 0.7339], ["O", 0.0238, 0.0309, 0.8573], ["O", 0.5535, 0.3093, 0.9064], ["O", 0.0414, 0.6767, 0.6933], ["Al", 0.9525, 0.7003, 0.9377], ["O", 0.9876, 0.4731, 0.964], ["O", 0.3775, 0.6822, 0.9639], ["O", 0.8273, 0.6467, 0.6414], ["O", 0.7275, 0.3404, 0.8609], ["O", 0.2368, 0.0836, 0.9062], ["O", 0.2424, 0.0078, 0.7003], ["Al", 0.8367, 0.3492, 0.8324], ["Al", 0.6882, 0.5001, 0.659], ["Al", 0.5488, 0.9683, 0.8518], ["O", 0.8042, 0.4263, 0.6816], ["Al", 0.0452, 0.0038, 0.8957], ["O", 0.3037, 0.5741, 0.7931], ["Al", 0.4114, 0.1135, 0.7274], ["Al", 0.3896, 0.2425, 0.7797]]}, "definitions": "The barrier for holes is the channel's valence edge less the insulator's, and that for electrons is the insulator's conduction edge less the channel's. By our own rule, the glass's valence edge passes over one filled level for every 20 anions, which in oxides usually puts it 0.2 to 0.7 eV under the highest, and with nitrogen can put it further. Its conduction edge passes over up to as many empty levels that are spread over fewer than ten atoms.", "run_times": ["r²SCAN and HSE06 on the channel's crystal (8 atoms): 8 s on 16 vCPUs (Intel Xeon).", "melt, quench and vibrations of the glass with PET-MAD, 6 runs (117 atoms): 1,820 to 1,961 s each on 4 vCPUs (AMD EPYC).", "r²SCAN relaxation of the glass in the DFT code, 6 runs (117 atoms): 81 to 266 s each on 16 vCPUs (AMD EPYC).", "levels of the glass in the DFT code, once with HSE06 and twice with dielectric-dependent PBE0, 6 runs (117 atoms): 115 to 319 s each on 16 vCPUs (AMD EPYC).", "melt and quench of the insulator on the channel with PET-MAD, 10 runs (297 atoms): 975 to 6,351 s each on 16 vCPUs (AMD EPYC, Intel Xeon).", "r²SCAN relaxation of the stack in the DFT code, 10 runs (393 atoms): 176 to 672 s each on 16 vCPUs (AMD EPYC, Intel Xeon)."]}